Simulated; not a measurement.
{"conductor": "Ir (fcc)", "boundary": "Σ11 (113)[1-10] symmetric tilt boundary", "disorientation_deg": 50.5, "guest": "B", "series": ["The resistance that guests add to the Σ11 (113)[1-10] symmetric tilt boundary of Ir (fcc)", "The resistance that B adds to conductors' grain boundaries"], "method": "Landauer transmission at zero bias between two semi-infinite perfect crystals, from plane-wave PAW DFT in our DFT code, in r²SCAN, PBEsol, LAK (the meta-GGA of Lebeda, Aschebrock and Kümmel) and PBEsol+SOC (with spin–orbit coupling), all on one structure. The junction's potential comes from a slab of 44 atoms, with about 15 Å or more of each crystal, k-points that span 38 Å or more, a Gaussian smearing of 0.1 eV and no search for lower electronic states. Each crystal's potential comes from a bulk run of its own. The plane waves fade out smoothly around 570 eV in r²SCAN, 330 eV in PBEsol, 570 eV in LAK and 330 eV in PBEsol+SOC. The conductance per area, G, is averaged over the electrons' energies at 300 K, with the atoms at rest, and is summed over 1,496 inequivalent k-points in r²SCAN, which the program refined. With G₁ and G₂ the perfect crystals' ballistic conductances, the specific resistance is 1/G − (1/G₁ + 1/G₂)/2, a formula that takes the arriving electrons' directions to be randomised. 1 fΩ m² is 10⁻¹⁵ Ω m². Those sizes and methods are of the cell with 8.16 guests per nm². The clean boundary has the same cutoffs, in its own repeat.", "structure_found_by": "The clean boundary is flat, ordered and at 0 K. 2,755 trials on interatomic potentials, ranked by the learned potential PET-MAD, proposed its forms. r²SCAN relaxed the best in a periodic bicrystal, whose boundaries are about 13 Å apart, and this is the lowest that ended soundly, or the simplest that ties with it. It was then set between two perfect crystals at r²SCAN's lattice, which were held at the offset of that bicrystal's grains, and r²SCAN relaxed the 20 Å between them again, in a slab with about 7 Å or more of each. At 1.17 guests per nm², a learned potential proposed the guest's sites, r²SCAN relaxed 7 of them, and the lowest sound one was taken. Each denser cell starts from that site in a smaller repeat, with no new search, so it needn't be the lowest form at its coverage, and whether it would form wasn't calculated. Every cell was relaxed as a bicrystal with guests at one of its two boundaries, whose grains could part and slide, and then between perfect crystals as the clean one was. The guests are an ordered array, and not a random one. The dilute guest had no moment over 0.1 μB, so no cell has spin.", "tests": "On 15 ordered grain boundaries in 11 conductors, 25 Å of each crystal in the slab changed the resistance by at most 0.5%. Relaxing a region about 10 Å thicker around each of those boundaries changed its resistance by at most 2%. As a second code, SIESTA with TBtrans repeated 200 of our smaller ordered boundaries in PBEsol, on the same structures and by the same formula. Of those, 95 had a guest, and 183 were drawn at random. It gave no result on 2 more. Our DFT code's whole resistance differed from SIESTA's by a median 1.3%, and by at most 20%. In seven null tests, in which the guest was the host's own atom in a shaken supercell, the resistance came within 1.5% of the clean boundary's, and our margin for a real change is twice that. Without the refined run, what the guests add in the main method moved by a median 0.2% of the clean boundary's resistance, and by at most 3%, in 51 cells of 19 cases. A null test at copper's coherent twin was then 3.6% off, so without that run the margin is 7% at a boundary that reflects under a tenth.", "lab_check": "We found no usable measurement of what a known amount of an impurity adds to a boundary's resistance. On elemental metals' clean boundaries this method missed its lab check, as in earlier studies, since real polycrystals resisted up to several times as much.", "the_dilute_site": {"about": "In r²SCAN, PBEsol and RPBE, on r²SCAN's structures, scaled to each method's lattice, at a fixed length and at 0 K. A negative energy favours the boundary over the guest's lowest site in the bulk. In 20 tests, twice the area moved such an energy by about 0.04 eV on average (3 to 6% of the mean size), and by 0.2 eV at most. The lab check above isn't of these energies.", "sort": "an added atom", "distance_from_the_boundary's_plane_A": 0.0, "segregation_energy_eV": {"r²SCAN": -1.12, "PBEsol": -1.25, "RPBE": -1.04}}, "by_coverage": [{"guests_per_nm2": 1.17, "guests'_spacing_along_their_rows_and_between_those_A": [9.0, 9.5], "doubts": ["Some of these results are doubtful; see the notes after them."], "results": {"r²SCAN": {"specific_resistance_fOhm_m2": 0.285, "conductance_per_fOhm_m2": 1.288, "perfect_crystal's_ballistic_conductance_per_fOhm_m2": 2.04, "percent_of_channels_reflected": 36.8, "program's_estimate_of_the_k_sum's_error_in_the_conductance_percent": 0.8}, "PBEsol": {"specific_resistance_fOhm_m2": 0.281, "conductance_per_fOhm_m2": 1.303, "perfect_crystal's_ballistic_conductance_per_fOhm_m2": 2.05, "percent_of_channels_reflected": 36.6, "program's_estimate_of_the_k_sum's_error_in_the_conductance_percent": 0.8}, "LAK": {"specific_resistance_fOhm_m2": 0.298, "conductance_per_fOhm_m2": 1.255, "perfect_crystal's_ballistic_conductance_per_fOhm_m2": 2.0, "percent_of_channels_reflected": 37.4, "program's_estimate_of_the_k_sum's_error_in_the_conductance_percent": 0.8}, "PBEsol+SOC": {"specific_resistance_fOhm_m2": 0.331, "conductance_per_fOhm_m2": 1.182, "perfect_crystal's_ballistic_conductance_per_fOhm_m2": 1.94, "percent_of_channels_reflected": 39.1, "program's_estimate_of_the_k_sum's_error_in_the_conductance_percent": 0.9}}, "clean_boundary's_specific_resistance_fOhm_m2": {"r²SCAN": 0.284, "PBEsol": 0.279, "LAK": 0.298, "PBEsol+SOC": 0.328}, "added_resistance_fOhm_m2": {"r²SCAN": 0.001, "PBEsol": 0.002, "LAK": -0.001, "PBEsol+SOC": 0.002}, "added_as_percent_of_the_clean": {"r²SCAN": 0, "PBEsol": 1, "LAK": 0, "PBEsol+SOC": 1}, "agreement": "The change is within our margin of 3% in every method.", "in_r²SCAN": {"guest's_neighbours_within_1.25_times_its_shortest_bonds_A": {"Ir": [2.12, 2.12, 2.15, 2.15, 2.15, 2.15, 2.65, 2.65]}, "widening_over_the_clean_boundary_A": 0.04, "grains'_slide_from_the_start_A": 0.0, "largest_change_in_a_distance_under_3.5_A_from_the_start_A": 0.01, "guest's_Bader_charge_e": 0.32}, "notes_on_the_results": {"doubts": ["In r²SCAN and PBEsol and LAK and PBEsol+SOC this cell or the clean one lacks the second, refined self-consistent run, so their difference is less sure."]}}, {"guests_per_nm2": 2.72, "guests'_spacing_along_their_rows_and_between_those_A": [6.1, 6.0], "doubts": ["Some of these results are doubtful; see the notes after them."], "results": {"r²SCAN": {"specific_resistance_fOhm_m2": 0.289, "conductance_per_fOhm_m2": 1.282, "perfect_crystal's_ballistic_conductance_per_fOhm_m2": 2.04, "percent_of_channels_reflected": 37.1, "program's_estimate_of_the_k_sum's_error_in_the_conductance_percent": 0.8}, "PBEsol": {"specific_resistance_fOhm_m2": 0.284, "conductance_per_fOhm_m2": 1.296, "perfect_crystal's_ballistic_conductance_per_fOhm_m2": 2.05, "percent_of_channels_reflected": 36.8, "program's_estimate_of_the_k_sum's_error_in_the_conductance_percent": 0.8}, "LAK": {"specific_resistance_fOhm_m2": 0.301, "conductance_per_fOhm_m2": 1.25, "perfect_crystal's_ballistic_conductance_per_fOhm_m2": 2.01, "percent_of_channels_reflected": 37.7, "program's_estimate_of_the_k_sum's_error_in_the_conductance_percent": 0.7}, "PBEsol+SOC": {"specific_resistance_fOhm_m2": 0.334, "conductance_per_fOhm_m2": 1.177, "perfect_crystal's_ballistic_conductance_per_fOhm_m2": 1.94, "percent_of_channels_reflected": 39.3, "program's_estimate_of_the_k_sum's_error_in_the_conductance_percent": 0.9}}, "clean_boundary's_specific_resistance_fOhm_m2": {"r²SCAN": 0.284, "PBEsol": 0.279, "LAK": 0.298, "PBEsol+SOC": 0.328}, "added_resistance_fOhm_m2": {"r²SCAN": 0.005, "PBEsol": 0.006, "LAK": 0.003, "PBEsol+SOC": 0.006}, "added_as_percent_of_the_clean": {"r²SCAN": 2, "PBEsol": 2, "LAK": 1, "PBEsol+SOC": 2}, "agreement": "The change is within our margin of 3% in every method.", "in_r²SCAN": {"guest's_neighbours_within_1.25_times_its_shortest_bonds_A": {"Ir": [2.12, 2.12, 2.15, 2.15, 2.15, 2.15]}, "widening_over_the_clean_boundary_A": 0.11, "grains'_slide_from_the_start_A": 0.01, "largest_change_in_a_distance_under_3.5_A_from_the_start_A": 0.14, "guest's_Bader_charge_e": 0.33}, "notes_on_the_results": {"doubts": ["In r²SCAN and PBEsol and LAK and PBEsol+SOC this cell or the clean one lacks the second, refined self-consistent run, so their difference is less sure."]}}, {"guests_per_nm2": 8.16, "guests'_spacing_along_their_rows_and_between_those_A": [2.7, 4.5], "doubts": ["Some of these results are doubtful; see the notes after them."], "results": {"r²SCAN": {"specific_resistance_fOhm_m2": 0.433, "conductance_per_fOhm_m2": 1.082, "perfect_crystal's_ballistic_conductance_per_fOhm_m2": 2.04, "percent_of_channels_reflected": 46.9, "program's_estimate_of_the_k_sum's_error_in_the_conductance_percent": 0.6}, "PBEsol": {"specific_resistance_fOhm_m2": 0.423, "conductance_per_fOhm_m2": 1.098, "perfect_crystal's_ballistic_conductance_per_fOhm_m2": 2.05, "percent_of_channels_reflected": 46.5, "program's_estimate_of_the_k_sum's_error_in_the_conductance_percent": 0.7}, "LAK": {"specific_resistance_fOhm_m2": 0.451, "conductance_per_fOhm_m2": 1.053, "perfect_crystal's_ballistic_conductance_per_fOhm_m2": 2.01, "percent_of_channels_reflected": 47.5, "program's_estimate_of_the_k_sum's_error_in_the_conductance_percent": 0.6}, "PBEsol+SOC": {"specific_resistance_fOhm_m2": 0.478, "conductance_per_fOhm_m2": 1.007, "perfect_crystal's_ballistic_conductance_per_fOhm_m2": 1.94, "percent_of_channels_reflected": 48.1, "program's_estimate_of_the_k_sum's_error_in_the_conductance_percent": 0.7}}, "clean_boundary's_specific_resistance_fOhm_m2": {"r²SCAN": 0.284, "PBEsol": 0.279, "LAK": 0.298, "PBEsol+SOC": 0.328}, "added_resistance_fOhm_m2": {"r²SCAN": 0.149, "PBEsol": 0.145, "LAK": 0.152, "PBEsol+SOC": 0.15}, "added_as_percent_of_the_clean": {"r²SCAN": 52, "PBEsol": 52, "LAK": 51, "PBEsol+SOC": 46}, "agreement": "All 4 methods with a value have it raise the resistance, by 46% to 52%.", "in_r²SCAN": {"guest's_neighbours_within_1.25_times_its_shortest_bonds_A": {"Ir": [2.12, 2.12, 2.14, 2.15, 2.15, 2.15]}, "widening_over_the_clean_boundary_A": 0.38, "grains'_slide_from_the_start_A": 0.0, "largest_change_in_a_distance_under_3.5_A_from_the_start_A": 0.25, "guest's_Bader_charge_e": 0.39}, "notes_on_the_results": {"doubts": ["In r²SCAN and PBEsol and LAK and PBEsol+SOC this cell or the clean one lacks the second, refined self-consistent run, so their difference is less sure."]}}], "the_boundary": {"about": "In r²SCAN, for the clean boundary in the periodic bicrystal. A bond joins atoms within 3.28 Å. An atom is disturbed if its neighbours lie, as a root mean square, over a tenth of the shortest bond from their places in either grain.", "lattice_constants_A": [3.845, 3.845, 3.845], "energy_J_m2": 0.605, "excess_volume_A3_per_A2": 0.13, "repeat's_area_A2": 12.3, "the_boundary's_plane_is": "a mirror", "disturbed_atoms_per_nm2": 24.5, "net_bonds_missing_per_nm2": 8.2, "shortest_distances_A": {"bicrystal": {"Ir–Ir": 2.58}, "bulk": {"Ir–Ir": 2.72}}}, "structure_at_8.16_guests_per_nm2": {"guest's_place_among_the_atoms_between_counted_from_0": 8, "repeat_in_the_plane_A": [[2.7188, 0.0, 0.0], [1.3594, 4.5086, 0.0]], "lower_crystal": {"fills_the_heights_below_A": 2.964, "vectors_A": [[-2.7188, 0.0, 0.0], [1.3594, -4.5086, 0.0], [1.3594, -2.0494, 1.1593]], "atoms_A": [["Ir", 2.04, 1.03, 5.862]]}, "atoms_between_A": [["Ir", 0.681, 0.619, 3.55], ["Ir", 3.399, 3.08, 4.707], ["Ir", 2.04, 1.033, 5.874], ["Ir", 2.04, 3.489, 7.017], ["Ir", 0.68, 1.433, 8.196], ["Ir", 3.399, 3.89, 9.317], ["Ir", 2.04, 1.87, 10.487], ["Ir", 2.04, 4.286, 11.662], ["B", 2.04, 0.652, 13.073], ["Ir", 3.399, 2.277, 13.073], ["Ir", 2.04, 4.287, 14.483], ["Ir", 2.04, 1.87, 15.659], ["Ir", 3.399, 3.89, 16.829], ["Ir", 0.68, 1.434, 17.95], ["Ir", 2.04, 3.49, 19.129], ["Ir", 2.04, 1.034, 20.271], ["Ir", 3.399, 3.082, 21.438], ["Ir", 0.68, 0.62, 22.596]], "upper_crystal": {"fills_the_heights_above_A": 23.182, "vectors_A": [[2.7188, 0.0, 0.0], [-1.3594, 4.5086, 0.0], [-1.3594, 2.0494, 1.1593]], "atoms_A": [["Ir", 2.039, 3.491, 19.124]]}}, "run_times": ["r²SCAN relaxation between two leads, in our DFT code, 2 runs (29 to 30 atoms): 38 to 208 s each on 16 vCPUs (AMD EPYC, Intel Xeon).", "r²SCAN relaxation of a bicrystal and its third vector, in our DFT code (155 atoms): 242 s on 32 vCPUs (Intel Xeon).", "r²SCAN relaxation of a bicrystal and its third vector, in our DFT code (154 atoms): 13 s on one H200.", "r²SCAN relaxation between two leads, in our DFT code, 2 runs (88 to 204 atoms): 172 to 582 s each on 32 vCPUs (AMD EPYC).", "r²SCAN transmission in our DFT code, 2 runs (130 to 302 atoms): 150 to 706 s each on one H100.", "PBEsol transmission in our DFT code, 2 runs (130 to 302 atoms): 119 to 538 s each on one H100.", "LAK transmission in our DFT code, 2 runs (130 to 302 atoms): 177 to 714 s each on one H100.", "PBEsol+SOC transmission in our DFT code, 2 runs (130 to 302 atoms): 619 to 4,558 s each on one H100.", "r²SCAN transmission in our DFT code, 2 runs (43 to 44 atoms): 221 to 708 s each on 16 vCPUs (AMD EPYC).", "PBEsol transmission in our DFT code, 2 runs (43 to 44 atoms): 133 to 575 s each on 16 vCPUs (AMD EPYC, Intel Xeon).", "LAK transmission in our DFT code, 2 runs (43 to 44 atoms): 226 to 1,160 s each on 16 vCPUs (AMD EPYC).", "PBEsol+SOC transmission in our DFT code, 2 runs (43 to 44 atoms): 1,476 to 1,998 s each on 32 vCPUs (Intel Xeon).", "r²SCAN relaxation of a bicrystal and its third vector, in our DFT code, 4 runs (22 to 67 atoms): 23 to 107 s each on 16 vCPUs (AMD EPYC)."]}